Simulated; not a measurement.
{"formula": "K6GaP5", "space_group": "Pmmn", "property": "relaxed structure and formation energy", "method": {"name": "r²SCAN+rVV10", "program": "dft"}, "notes": ["A learned potential took the relaxation's first steps, and DFT finished it. No distortion of lower symmetry was looked for, except any that an order of spins or orbitals brings, so the crystal may be unstable against one.", "The hull is built from a list of measured and predicted phases of these elements, in the same method. Most of those were relaxed by a learned potential and then loosely by DFT, which in a few left the potential's cell as it was.", "A label such as K1 counts that element's sites, in the structure's order.", "Our list of phases has no other structure of this formula, so none was compared."], "caution": "Some of these results are doubtful; see the notes after them.", "structure": {"origin_choice": 2, "cell": {"a": 5.187, "b": 13.184, "c": 10.054}, "sites": [["K", "2a", 0.25, 0.25, 0.1093], ["K", "2a", 0.25, 0.25, 0.776], ["K", "4e", 0.25, 0.103, 0.4512], ["K", "4e", 0.25, 0.5126, 0.8357], ["Ga", "2b", 0.25, 0.75, 0.4393], ["P", "2b", 0.25, 0.75, 0.663], ["P", "4e", 0.25, 0.6086, 0.3013], ["P", "4e", 0.25, 0.6612, 0.0911]], "relaxed_in": "r²SCAN+rVV10", "before_relaxation": {"source": "a guess, made by putting other elements into another crystal's structure, and relaxing or resizing it with learned potentials", "space_group": "Pmmn", "origin_choice": 2, "cell": {"a": 5.212, "b": 13.285, "c": 10.174}, "sites": [["K", "2a", 0.25, 0.25, 0.1077], ["K", "2a", 0.25, 0.25, 0.767], ["K", "4e", 0.25, 0.104, 0.4468], ["K", "4e", 0.25, 0.513, 0.8358], ["Ga", "2b", 0.25, 0.75, 0.4453], ["P", "2b", 0.25, 0.75, 0.6659], ["P", "4e", 0.25, 0.6101, 0.3065], ["P", "4e", 0.25, 0.6627, 0.0984]]}}, "values": {"formation_energy_eV_per_atom": -0.55, "energy_above_hull_meV_per_atom": 11, "cohesive_energy_eV_per_atom": 2.74, "band_gap_eV": 0.33, "gap_is_direct": true, "least_direct_gap_eV": 0.33, "density_g_per_cm3": 2.22, "volume_Å3_per_atom": 28.65, "magnetic_order": "none", "dimensions_of_bonding": 3, "is_polar": false, "nearest_neighbours_Å": {"P–P": 2.22, "Ga–P": 2.25, "K–P": 3.14, "K–K": 3.35}, "neighbours": {"K1": "7 K (1 at 3.35, 2 at 3.95 and 4 at 4.10 Å) and 6 P (2 at 3.46 and 4 at 3.49 Å)", "K2": "8 P (4 at 3.14 and 4 at 3.29 Å) and 1 K at 3.35 Å", "K3": "5 P (1 at 3.17, 2 at 3.44 and 2 at 3.59 Å), 2 Ga at 3.42 Å and 8 K at 3.80 to 4.16 Å", "K4": "6 P at 3.23 to 3.58 Å and 8 K (1 at 3.51 and 7 at 4.06 to 4.21 Å)", "Ga": "3 P (1 at 2.25 and 2 at 2.32 Å) [GaP₃ trigonal plane]", "P1": "1 Ga at 2.25 Å and 8 K (4 at 3.44, 2 at 3.46 and 2 at 3.58 Å)", "P2": "1 P at 2.22 Å, 1 Ga at 2.32 Å (P–P–Ga 109°) and 7 K at 3.17 to 3.59 Å", "P3": "2 P at 2.22 and 2.34 Å (108° apart) and 7 K at 3.14 to 3.54 Å"}, "shortest_distances_of_other_pairs_Å": {"K–Ga": 3.38}, "lowest_mixture_of_other_formulas": [{"formula": "K5P4", "space_group": "C2/m", "share_of_atoms": 0.562, "formation_energy_eV_per_atom": -0.547, "structure_is_by_analogy": true}, {"formula": "K2GaP2", "space_group": "P2_1/c", "share_of_atoms": 0.312, "formation_energy_eV_per_atom": -0.589, "structure_is_from": "the Materials Project"}, {"formula": "K3GaP2", "space_group": "P2_1/c", "share_of_atoms": 0.125, "formation_energy_eV_per_atom": -0.555, "structure_is_by_analogy": true}], "energy_above_that_mixture_meV_per_atom": 11}, "notes_on_the_results": {"notes": ["With a gap as narrow as this crystal's, r²SCAN+rVV10 can put the wrong valley lowest, as it does in Ge.", "The formation energy is relative to bcc K, α-Ga and black P (measured enthalpies usually start from red P or else from white P, which lies higher).", "The relaxed crystal is itself among the listed phases, one built by analogy with a form of K₆ZnBi₅.", "No moments survive from a start with parallel spins.", "The band gap is direct, at the zone-boundary point k = (0, 0, 0.5). Here k is in the reciprocal axes of the conventional cell.", "In r²SCAN+rVV10, a gap as narrow as this crystal's is often half the real one, or less."], "on_the_method": {"known_error": "On compounds with a large volume per atom in our tests, it missed measured formation enthalpies by 0.06 eV per atom and volumes by 1.7% on average. Its competing phases and elements may have used any of our builds. Put on one zero, their energies agreed within 0.13 meV per atom in nine of ten, but about one magnetic run in fifty ended in another state."}}, "run_times": {"relaxation_and_ground_state": ["The learned potential PET-MAD, first guess at the structure, which DFT may not use (24 atoms): 17 s on 4 vCPUs (Intel Xeon).", "r²SCAN+rVV10 single point, 2 runs (24 atoms): 9 s (16 k-points, spin-polarised) and 11 s (60 k-points) on 16 vCPUs (Intel Xeon).", "r²SCAN+rVV10 relaxation (24 atoms, 36 k-points, 6 steps): 19 s on 16 vCPUs (Intel Xeon).", "r²SCAN+rVV10 single point with band energies, 2 runs (24 atoms, 36 k-points): 10 s (bands at 4 k-points) and 21 s (bands at 69 k-points) on 16 vCPUs (Intel Xeon).", "Together these used 20 vCPU-minutes."]}}